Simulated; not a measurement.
{"formula": "CsNpSbO6", "space_group": "Imma", "property": "orbital make-up of the electronic states", "method": {"name": "r²SCAN+U (U = 1 eV on Np), with Löwdin's projections of the states", "program": "dft", "known_error": "We haven't tested it with a U on an f shell, and without a U another choice of orbitals often changes a share by 10 to 60% of itself, and typically moves a centre by 0.1 eV, or by 0.3 for an early metal's d and 0.7 for a metal's p."}, "notes": ["The DFT code projects the states on free atoms' orbitals, made orthogonal by Löwdin's method, and our own script averages over energy, so counts and shares are approximate.", "A shell's centre is the mean energy of the middle 80% of its filled states, over all its element's atoms, and its marks are the means around their 10% and 90% points. Its count includes its share of the bonds, so a formally empty shell has one too.", "What a shell has below the lowest energy that is counted, as in the 2s bands of N, O and F, is left out, so its count can be short.", "Energies are from the valence-band top, and states are counted down to −12 eV, or −17 for Cs 5p and Sb 5s. A shell may have gaps between its marks, so its centre is a mean and needn't be a level. Weight in a distant band can pull a mark far out, and the centre too.", "The U lowers the filled states of the shell that it acts on and raises the empty ones, so these figures depend on its size.", "In reality the 5f states of Np are much changed by spin–orbit coupling and by correlation, which are left out, so their figures are only a rough guide.", "The shares of the highest filled and the lowest empty state are means over any states that are degenerate with them. Those within 0.3 eV can differ, since a flatter band nearby can outweigh that state.", "The rest of the states lies in shells that aren't named, such as most elements' outer s, or in no orbital, as between the atoms. Most metals' empty p shells aren't projected on, so their neighbours' counts and shares take in part of that weight.", "The empty d shell of Cs isn't projected on, so the other atoms' shares take in part of that weight.", "The d shell of Np is wide enough to take in part of the neighbours' states, so its weight in the filled states can be too high.", "These states are calculated without spin–orbit coupling, which would split Cs 5p and Sb 5p.", "The remaining notes are on the crystal's structure and ground state.", "The ground state's moments on neptunium are the spins alone, without the orbital moments that spin–orbit coupling brings. The real moments on neptunium, and their order, may be quite different, or they may vanish.", "With spin–orbit coupling a gap in r²SCAN+U is usually too narrow, so it needn't be nearer the real one than the gap without.", "r²SCAN+U can choose the wrong magnetic order, or give one to a crystal that really has none."], "caution": "The crystal's structure or ground state is in some doubt; see the notes after the results.", "values": {"filled_shells": {"Cs 5p": {"electrons_per_atom": 6.0, "centre_eV": -6.4, "lower_mark_eV": -6.5, "upper_mark_eV": -6.0}, "Np 6d": {"electrons_per_atom": 1.7, "centre_eV": -3.36, "lower_mark_eV": -5.6, "upper_mark_eV": -1.8}, "Np 5f": {"electrons_per_atom": 3.5, "centre_eV": -1.58, "lower_mark_eV": -3.2, "upper_mark_eV": -0.5}, "Sb 5s": {"electrons_per_atom": 0.7, "centre_eV": -7.95, "lower_mark_eV": -12.2, "upper_mark_eV": -5.5}, "Sb 5p": {"electrons_per_atom": 1.0, "centre_eV": -4.59, "lower_mark_eV": -6.1, "upper_mark_eV": -2.4}, "O 2p": {"electrons_per_atom": 4.8, "centre_eV": -2.2, "lower_mark_eV": -4.9, "upper_mark_eV": -0.7}}, "shares_within_0.3_eV_of_the_valence_band_top_percent": {"O 2p": 88, "Np 5f": 6, "the rest": 5}, "shares_within_0.3_eV_of_the_conduction_band_bottom_percent": {"Np 5f": 73, "O 2p": 9, "Sb 5s": 9, "Np 6d": 1, "the rest": 8}, "shares_of_the_highest_filled_state_percent": {"O 2p": 86, "Np 5f": 10, "the rest": 4}, "shares_of_the_lowest_empty_state_percent": {"Np 5f": 75, "Sb 5s": 10, "O 2p": 7, "the rest": 8}}, "structure": {"cell": {"a": 7.309, "b": 7.828, "c": 10.725}, "sites": [["Cs", "4e", 0, 0.25, 0.6145], ["Np", "4a", 0, 0, 0], ["Sb", "4c", 0.25, 0.25, 0.25], ["O", "4e", 0, 0.25, 0.3158], ["O", "4e", 0, 0.25, 0.9304], ["O", "16j", 0.1962, 0.0683, 0.1253]], "relaxed_in": "r²SCAN+U (U = 1 eV on Np)", "starting_structure": "a calculated one from the Alexandria database"}, "ground_state": {"method": "r²SCAN+U", "program": "dft", "energy_above_hull_meV_per_atom": 0, "magnetic_order": "antiferromagnetic"}, "notes_on_the_results": {"notes": ["The highest energy at which Cs 5p holds most of the states is −6.13 eV, with no empty range between that and the next filled states.", "The remaining notes are on the crystal's structure and ground state.", "The electrons with a U may settle in several states, and this is the lowest that a search found in this cell."]}, "run_times": {"this_property": ["r²SCAN+U single point with density of states (18 atoms, 5×5×5 k-mesh, 11×11×11 k-mesh for the density of states, spin-polarised): 4.6 min on 16 vCPUs (Intel Xeon)."]}}